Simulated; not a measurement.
{"film": "amorphous In₂O₃", "defect": "one H in an oxygen vacancy", "method": "Plane-wave PAW DFT in VASP 6.6.1, with the potentials In_d, Ga_d_GW, Zn, O and H, at 450 eV, in a periodic amorphous cell of about 72 metal atoms, made self-consistent at the one k-point (¼, ¼, ¼). Each run begins with a rough one in PBEsol, which in a charged cell gives a BRMIX warning, as it starts from neutral atoms. Every run is a single point at a structure that r²SCAN relaxed in our DFT code, in a cell that a learned potential had quenched. A defect's structure is a minimum from a search about one site. It needn't be the lowest there, nor its charge the stable one. The cell has one defect for about 100 O, and a uniform background cancels any charge. Its O are matched to the perfect film's by the least movement, which also names any vacant site, and a distance from the defect is from the nearest of that site and its H. r²SCAN and LAK are meta-GGAs, and HSE06 is a screened hybrid. A quadrupole coupling, as NMR sees it, is C_Q = eQV_zz/h, where V_zz is the largest principal value in size of the electric field gradient at the nucleus, with the atoms at rest and no spin. η is that tensor's asymmetry, from 0 to 1, and near 1 the sign of C_Q means little. Q is 2.85783 for ²H, −25.58 for ¹⁷O, 772 for ¹¹⁵In, 107 for ⁷¹Ga and 122 for ⁶⁷Zn, in mb (Pyykkö, Mol. Phys. 116, 1328, 2018), the last good to 8%. The cores are frozen, so their polarisation is left out. The atoms described are any H, any hydroxyl's O, the nearest metal to any H on metal and, where electrons are trapped, the nearby metal or pair of metals whose spheres gain most s electrons in r²SCAN. Beside an H, those must also match the metals that hold the electrons in our DFT code. If that leaves no O or no metal, the most changed one is added, which is that within 4 Å whose 1s level the defect moves most, up or down. In, Ga and Zn count as bonded to O within 2.65, 2.35 and 2.5 Å, and to H within 2.45, 2.2 and 2.25, and H to O within 1.3.", "film's_making": "The film is modelled by 7 cubic, periodic and stoichiometric cells of 180 atoms, with no surface and no hydrogen of their own. A learned potential cooled each from a melt, at 30 K/ps from 1,900 to 700 K, at no pressure. Most compositions were cooled more slowly, but those like this one then tend to crystallise. 5 more of this film's cells were dropped for beginning to crystallise. r²SCAN relaxed the cells to zero pressure, though a cube keeps a shear stress of about 1 GPa, and aged them: it put a vacancy (neutral, and +2) or a proton at each O, or a hydride beside each metal atom, relaxed, undid that and relaxed again, and kept any form that was over 0.04 eV lower with no O–O or metal–metal bond. A wider search can still find lower ones. A sputtered or ALD film isn't made so, and its structure may differ.", "known_errors": "Against PySCF's r²SCAN with all electrons in 11 small molecules, the gradients at In, Ga and Zn were on average 10 to 12% too small with the usual potentials, and 2 to 4% with semicore ones, which free the next s and p shells. With either they were about 4% too small at O, and 3% too large at H. In four cells of amorphous InGaZnO₄, semicore potentials raised In's by 10%, Ga's by 9% and Zn's by 4%. No value here is corrected for that. In five defects' cells with the usual potentials, a cutoff of 600 eV or four k-points moved an element's in r²SCAN by under 1% on average. No larger cell was tried, and no second code has repeated a film.", "lab_check": "Against seven measured couplings of Zn, Ga and O in crystalline oxides and hydroxides, r²SCAN's median miss was 20%, which misses our bar of 15%, LAK's 20% and HSE06's 18%. r²SCAN's were 20 to 26% too small at three Ga, 43% at the one Zn, and up to 17% too large at three O. With semicore potentials, which we tried afterwards, its median miss was 18%. We found none at In or H, or in a film.", "series": "Quadrupole couplings: single H atoms in oxygen vacancies in amorphous In₂O₃", "cell": {"name": "cell 7, site 78", "atoms_with_no_defect": "In72 O108", "side_Å": 13.59, "film's_density_g/cm³": 6.77}, "charge": "+1", "hydrogen_is": "H on metal", "metals_about_the_vacant_site_in_the_perfect_film": "In4", "atoms_within_4_Å_of_the_defect_or_described_below,_by_their_numbers_in_this_cell,_xyz_in_Å": "the vacant site: -0.33 0.00 -0.04; H 179: 0.00 0.00 0.00; In 68: 1.10 0.64 1.60; In 3: 1.06 0.91 -1.54; In 44: -1.17 -1.81 -1.15; In 21: -2.31 -0.29 1.55; O 96: -0.12 -0.56 -2.59; O 126: -0.86 -2.46 0.88; O 159: 2.15 1.62 0.00; O 153: -0.62 0.03 2.72; O 119: -3.04 -0.95 -0.27; O 72: 0.09 2.75 1.59; O 108: 2.71 -0.83 1.67; O 140: -3.05 1.68 0.90; O 160: 0.18 2.41 -2.65; O 133: -2.72 1.32 -2.40; O 106: 2.50 0.15 -2.85; O 74: 0.21 -3.56 -1.33; In 19: -1.12 0.97 -3.69; In 67: -3.99 0.93 -0.87", "nuclei": [{"nucleus": "²H of atom 179", "is": "an H on metal", "neighbours_(and_how_many_O_each_metal_has)": "In at 2.04 Å (5 O), In at 2.08 Å (4 O), In at 2.44 Å (5 O); nearest O at 2.65 and 2.69 Å", "C_Q_MHz": {"r²SCAN": -0.025, "LAK": -0.027, "HSE06": -0.025}, "η": {"r²SCAN": 0.48, "LAK": 0.46, "HSE06": 0.49}}, {"nucleus": "¹⁷O of atom 119", "is": "the most changed O within 4 Å", "neighbours_(and_how_many_O_each_metal_has)": "In at 2.07 Å (5 O), In at 2.19 Å (5 O), In at 2.24 Å (5 O), In at 2.46 Å (6 O)", "from_the_defect_Å": 2.88, "in_the_perfect_film": "In at 2.09 Å (6 O), In at 2.18 Å (5 O), In at 2.29 Å (6 O), In at 2.37 Å (6 O)", "moved_from_there_Å": 0.14, "in_the_perfect_film_in_r²SCAN": {"C_Q_MHz": -1.29, "η": 0.44}, "C_Q_MHz": {"r²SCAN": 2.13, "LAK": 2.02, "HSE06": 2.23}, "η": {"r²SCAN": 0.14, "LAK": 0.1, "HSE06": 0.17}}, {"nucleus": "¹¹⁵In of atom 68", "is": "the nearest metal to an H on metal", "neighbours": "O at 2.14, 2.14, 2.16, 2.18 and 2.34 Å; H at 2.04 Å; nearest metal In at 3.14 Å", "from_the_defect_Å": 2.04, "in_the_perfect_film": "O at 2.14, 2.17, 2.18, 2.18, 2.20 and 2.38 Å; nearest metal In at 3.11 Å", "moved_from_there_Å": 0.09, "in_the_perfect_film_in_r²SCAN": {"C_Q_MHz": 137, "η": 0.71}, "C_Q_MHz": {"r²SCAN": 111, "LAK": 109, "HSE06": 116}, "η": {"r²SCAN": 0.71, "LAK": 0.72, "HSE06": 0.72}}], "other_atoms_within_4_Å": {"columns": "the atom (and its neighbours), its distance from the defect in Å, C_Q in MHz in the perfect film in r²SCAN, the same here in r²SCAN, LAK and HSE06, and η here in r²SCAN", "rows": ["In 3 (4 O and 1 H, was 5 O) 2.08 -194 -248 -246 -263 0.41", "In 44 (5 O and 1 H, was 6 O) 2.28 -238 -220 -218 -233 0.51", "In 21 (5 O, was 6 O) 2.55 -282 -279 -277 -294 0.83", "O 96 (In4) 2.62 2.36 -2.50 -2.35 -2.68 0.30", "O 126 (In3) 2.69 1.96 -2.55 -2.38 -2.72 0.56", "O 159 (In3) 2.70 -3.28 3.69 3.36 3.85 0.81", "O 153 (In4) 2.78 -1.60 1.87 1.72 1.97 0.92", "O 72 (In4) 3.18 3.41 -3.01 -2.87 -3.17 0.95", "O 108 (In4) 3.29 2.11 2.26 2.16 2.37 0.69", "O 140 (In4) 3.32 2.36 2.12 2.03 2.19 0.35", "O 160 (In3) 3.59 3.74 3.92 3.55 4.18 0.77", "O 133 (In3) 3.60 5.03 4.97 4.51 5.30 0.33", "O 106 (In3) 3.79 5.33 5.19 4.73 5.48 0.57", "O 74 (In4) 3.81 -2.72 -2.71 -2.53 2.91 0.99", "In 19 (6 O) 3.85 -162 178 178 185 0.31", "In 67 (5 O) 3.86 -168 -195 -193 -206 0.45"]}, "run_times": ["r²SCAN ground state, with core levels and field gradients, in VASP, 2 runs (180 atoms): 506 to 547 s each on 16 vCPUs (Intel Xeon).", "LAK ground state, with core levels and field gradients, in VASP (180 atoms): 822 s on 16 vCPUs (AMD EPYC).", "HSE06 ground state, with core levels and field gradients, in VASP (180 atoms): 3,210 s on 16 vCPUs (AMD EPYC)."]}